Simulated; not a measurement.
{"formula": "HfNi2ZnSb2", "space_group": "I-42d", "property": "Mössbauer parameters", "of": {"nucleus": "121Sb"}, "method": {"name": "r²SCAN", "program": "dft", "known_error": "In our tests its isomer shifts missed 16 measured ones by 0.5 mm/s on average, and its quadrupole couplings missed 83 measured ones of various elements, three of them Sb's, by 10% in the median."}, "notes": ["The parameters are for atoms at rest. Velocities are for the γ ray of 37.13 keV. The coupling is eQVzz, for the ground level's tabulated quadrupole moment Q of −543 mb (Stone, IAEA, INDC(NDS)-0833, 2021).", "The isomer shift is against InSb, from the density at the nucleus by a straight line that is fitted to the measured shifts of 16 sites. In our tests that line put InSb itself at +0.47 mm/s, and not at zero. How well it ranks similar crystals hasn't been tested.", "Spin–orbit coupling is left out, which can move the gradients at and beside Hf and Sb. In our tests it moved some heavy elements' by next to nothing, and Bi's in Bi₂Se₃ by over half.", "Where the asymmetry is near 1, the signs and Vzz's axis say little."], "structure": {"cell": {"a": 6.002, "c": 12.028}, "sites": [["Hf", "4a", 0, 0, 0], ["Ni", "8d", 0.2465, 0.25, 0.125], ["Zn", "4b", 0, 0, 0.5], ["Sb", "8c", 0, 0, 0.254]], "relaxed_in": "r²SCAN", "starting_structure": "a guess, made by putting other elements into another crystal's structure, and relaxing or resizing it with learned potentials"}, "values": {"sites": {"Sb": {"isomer_shift_mm_per_s": 2.21, "quadrupole_coupling_mm_per_s": 5.87, "Vzz_1e21_V_per_m2": -13.4, "asymmetry": 0.83, "Vzz_axis": "at right angles to c"}}}, "ground_state": {"method": "r²SCAN", "program": "dft", "energy_above_hull_meV_per_atom": 9, "magnetic_order": "none"}, "notes_on_the_results": {"notes": ["By Löwdin's projections, Sb's valence shell holds 1.59 s and 3.94 p electrons, of which the p orbital along the axis of Vzz holds 1.33 electrons, and the two across it 1.30 each on average. These counts move charge from anions to cations, so they compare only between sites with like neighbours, and to about 0.03 electron. In our tests an imbalance of under 0.2 electron followed the gradient poorly. In a few test crystals an s electron was worth about −19 mm/s of shift, and a p electron +1."]}, "run_times": {"this_property": ["r²SCAN single point with electric field gradients (12 atoms, 864 k-points): 20 s on 16 vCPUs (AMD EPYC).", "r²SCAN single point with electric field gradients (12 atoms, 392 k-points): 42 s on 4 vCPUs (AMD EPYC).", "r²SCAN single point (12 atoms, 392 k-points): 53 s on 4 vCPUs (AMD EPYC).", "Together these used 12 vCPU-minutes."]}}